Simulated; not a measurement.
{"formula": "InSn5", "space_group": "P-1", "property": "plasma frequency and Fermi velocity", "method": {"name": "r²SCAN", "program": "The DFT code and BoltzTraP2 26.3.1", "known_error": "In our tests on 28 metals, its plasma frequencies missed the measured ones by 13% in the median and were mostly too high, most of all in the magnets Fe and FeSn, at 1.7 and 2.6 times the measured."}, "notes": ["The sums over the Fermi surface are at 300 K, without spin–orbit coupling. The plasma frequency is Drude's, unscreened. All electrons are taken to have one mean free path λ, which isn't calculated. Correlations that make electrons heavier are left out.", "The remaining notes are on the crystal's structure and ground state.", "r²SCAN puts grey tin, the reference for Sn, about 0.1 eV per atom too far below white tin, the metal (against the real difference in Mehl et al., arXiv:2010.07168). So a metal's formation energy can be about 0.1 eV too high for each Sn atom, as our fit to measured intermetallics also finds, with a wide scatter. That changes its energy above the hull only where elemental Sn is a competing phase."], "caution": "Some of these results are doubtful; see the notes after them.", "structure": {"cell": {"a": 3.232, "b": 8.227, "c": 6.868, "alpha": 111.54, "beta": 103.93, "gamma": 90.57}, "sites": [["In", "1d", 0.5, 0, 0], ["Sn", "1c", 0, 0.5, 0], ["Sn", "2i", 0.3342, 0.166, 0.6676], ["Sn", "2i", 0.8282, 0.6674, 0.6633]], "relaxed_in": "r²SCAN", "starting_structure": "a calculated one from the Alexandria database"}, "values": {"plasma_frequency_eV": 8.69, "rms_fermi_velocity_1e5_m_per_s": 13.2, "resistivity_times_mean_free_path_1e-16_ohm_m2": 8.96, "lowest_plasma_frequency_eV": 7.86, "highest_plasma_frequency_eV": 9.11, "resistivity_times_mean_free_path_along_best_axis_1e-16_ohm_m2": 8.29, "resistivity_times_mean_free_path_along_worst_axis_1e-16_ohm_m2": 10.4}, "ground_state": {"method": "r²SCAN", "program": "dft", "energy_above_hull_meV_per_atom": 104, "magnetic_order": "none"}, "notes_on_the_results": {"notes": ["The plasma frequency is 9.11 eV at 14° from [111], 9.03 at 24° from a and 7.86 at 15° from [01−1], with a root mean square of 8.69. On their own k-mesh, these sums have 0.45 states per eV and atom at the Fermi level.", "The resistivity times λ is 8.29 × 10⁻¹⁶ Ω m² at 10° from the normal to the bc plane, 8.48 at 3° from [011] and 10.4 at 16° from [01−1], with a harmonic mean of 8.96.", "A check of the slopes at some points suggests that the interpolation makes the plasma frequency about 4% too low.", "The remaining notes are on the crystal's structure and ground state.", "The crystal's relaxation moved far from the starting structure."]}, "run_times": {"this_property": ["r²SCAN single point with band energies, 16 runs (6 atoms, 288 k-points): from 8 s (bands at 320 k-points) to 34 s (bands at 2,565 k-points) on 16 vCPUs, summing to 6.0 min.", "BoltzTraP2, band interpolation and Boltzmann transport, 3 runs (6 atoms): from 10 s (7 bands, 246 irreducible k-points) to 28 s (7 bands, 1,964 irreducible k-points) on 4 vCPUs (AMD EPYC), summing to 53 s.", "BoltzTraP2, band interpolation and Boltzmann transport, 2 runs (6 atoms, 8 bands): 80 s (5,644 irreducible k-points) and 13 min (15,391 irreducible k-points) on 32 vCPUs.", "Together these used 9.3 vCPU-hours."]}}